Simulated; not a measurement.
{"formula": "Na3Bi2NpSe6", "space_group": "C2/m", "property": "relaxed structure and formation energy", "method": {"name": "r²SCAN+rVV10", "program": "dft", "known_error": "On compounds of Pa to Cm in our tests, with or without rVV10, it missed over 50 measured formation enthalpies by 0.07 to 0.08 eV per atom and 147 volumes by 2.2% on average."}, "notes": ["A learned potential took the relaxation's first steps, and DFT finished it. No distortion of lower symmetry was looked for, except any that an order of spins or orbitals brings, so the crystal may be unstable against one.", "The values with spin–orbit coupling rest on a further run, with no atom moved and the spins started along c. All the others leave it out. With Pa to Cm we haven't tested the coupling's effect on the formation energy against measurement, and it can differ much between functionals and between programs.", "The hull is built from a list of measured and predicted phases of these elements, in the same method. Most of those were relaxed by a learned potential and then loosely by DFT, which in a few left the potential's cell as it was.", "In our tests the cohesive energies of Th to Cm missed by up to 1 eV per atom.", "Without spin–orbit coupling, which lowers free atoms of Tl, Pb, Bi and Po, the cohesive energy is too high.", "A label such as Na1 counts that element's sites, in the structure's order.", "The formation energy is relative to bcc Na, rhombohedral Bi, α-Np and trigonal Se.", "Our list of phases has no other structure of this formula, so none was compared.", "A partly filled 5f shell has several states in r²SCAN, and a calculation can end in one that is up to 0.1 eV per atom above the lowest, with another gap and another ranking of the magnetic orders.", "The moments on neptunium are the spins alone, without the orbital moment, which opposes the spin and is usually as large or larger. The real moments on neptunium, and their order, may be quite different, or they may vanish.", "Neptunium has no stable isotope, so this crystal is radioactive.", "Its band edges weren't searched for again with spin–orbit coupling, so its gap with that may be too wide. Its two gaps alone don't show whether spin–orbit coupling has inverted the bands.", "With spin–orbit coupling a gap in r²SCAN+rVV10 is usually too narrow, unless the bands are inverted, so it needn't be nearer the real one than the gap without.", "r²SCAN+rVV10 can choose the wrong magnetic order, or give one to a crystal that really has none."], "caution": "Some of these results are doubtful; see the notes after them.", "values": {"formation_energy_eV_per_atom": -1.15, "energy_above_hull_meV_per_atom": 0, "cohesive_energy_eV_per_atom": 3.62, "band_gap_eV": 1.28, "gap_is_direct": false, "least_direct_gap_eV": 1.31, "density_g_per_cm3": 6.26, "volume_Å3_per_atom": 26.49, "magnetic_order": "antiferromagnetic", "kind_of_order_is_decided_in_this_method": false, "net_moment_μB_per_formula_unit": 0.0, "formation_energy_with_spin_orbit_eV_per_atom": -1.082, "band_gap_with_spin_orbit_eV": 0.55, "dimensions_of_bonding": 3, "is_polar": false, "nearest_neighbours_Å": {"Bi–Se": 2.95, "Np–Se": 2.95, "Na–Se": 2.99}, "neighbours": {"Na1": "6 Se (2 at 3.01 and 4 at 3.02 Å) [NaSe₆ octahedron]", "Na2": "6 Se (2 at 2.99, 2 at 3.01 and 2 at 3.04 Å) [NaSe₆ octahedron]", "Bi": "6 Se at 2.95 Å [BiSe₆ octahedron]", "Np": "6 Se at 2.95 Å [NpSe₆ octahedron]", "Se1": "2 Bi at 2.95 Å, 1 Np at 2.95 Å and 3 Na (1 at 3.01 and 2 at 3.04 Å)", "Se2": "1 Np at 2.95 Å, 2 Bi at 2.95 Å and 3 Na (1 at 2.99, 1 at 3.01 and 1 at 3.02 Å)"}, "lowest_mixture_of_other_formulas": [{"formula": "NaBiSe2", "space_group": "R-3m", "share_of_atoms": 0.667, "formation_energy_eV_per_atom": -0.859, "structure_is_from": "the Materials Project"}, {"formula": "NaNpSe2", "space_group": "R-3m", "share_of_atoms": 0.333, "formation_energy_eV_per_atom": -1.734, "structure_is_from": "OQMD"}], "energy_above_that_mixture_meV_per_atom": 0}, "structure": {"cell": {"a": 7.263, "b": 12.581, "c": 7.364, "beta": 109.16}, "sites": [["Na", "2a", 0, 0, 0], ["Na", "4g", 0, 0.3297, 0], ["Bi", "4h", 0, 0.1663, 0.5], ["Np", "2d", 0, 0.5, 0.5], ["Se", "4i", 0.2477, 0, 0.7431], ["Se", "8j", 0.2469, 0.3333, 0.7413]], "relaxed_in": "r²SCAN+rVV10", "before_relaxation": {"source": "a calculated one from the Alexandria database", "space_group": "C2/m", "cell": {"a": 7.341, "b": 12.717, "c": 7.483, "beta": 109.03}, "sites": [["Na", "2a", 0, 0, 0], ["Na", "4g", 0, 0.3278, 0], ["Bi", "4h", 0, 0.1659, 0.5], ["Np", "2d", 0, 0.5, 0.5], ["Se", "4i", 0.2497, 0, 0.7377], ["Se", "8j", 0.2432, 0.3353, 0.7362]]}}, "notes_on_the_results": {"notes": ["Through its 6 Se, each Na shares edges with 6 Na, 4 Bi and 2 Np, and corners with 4 Bi and 2 Np. Through its 6 Se, Bi shares edges with 6 Na, 3 Bi and 3 Np, and corners with 6 Na. Through its 6 Se, Np shares edges with 6 Na and 6 Bi, and corners with 6 Na.", "Its gap is called direct or indirect in the zone of the magnetic cell, which is twice as large as the crystal's primitive cell and folds its bands. r²SCAN puts the filled 5f levels of neptunium too high and the empty ones too low, so the real gap may be much wider than r²SCAN's.", "Its orders lie further apart than couplings of spins could put them, mostly by their fillings of the 5f orbitals, so the order is in doubt."]}, "run_times": {"relaxation_and_ground_state": ["The learned potential PET-OMat, first guess at the structure, which DFT may not use (12 atoms): 9 s on 4 vCPUs (AMD EPYC).", "r²SCAN+rVV10 single point, 5 runs (12 atoms, spin-polarised): from 1.8 min (40 k-points, light settings) to 2.3 min (30 k-points) on 4 vCPUs (Intel Xeon), summing to 9.8 min.", "r²SCAN+rVV10 single point, 7 runs (spin-polarised): from 40 s (24 atoms, 20 k-points, light settings) to 4.9 min (24 atoms, 18 k-points, light settings) on 16 vCPUs, summing to 16 min.", "r²SCAN+rVV10 relaxation (12 atoms, 30 k-points, spin-polarised, 6 steps): 3.1 min on 16 vCPUs (Intel Xeon).", "r²SCAN+rVV10 single point with band energies, 5 runs (24 atoms, spin-polarised): from 90 s (12 k-points, bands at 11 k-points) to 3.0 min (64 k-points, bands at 59 k-points) on 16 vCPUs (Intel Xeon), summing to 10 min.", "r²SCAN+rVV10+SOC single point with band energies (24 atoms, 12 k-points, bands at 11 k-points): 13 min on 16 vCPUs (Intel Xeon).", "Together these used 12 vCPU-hours."]}}